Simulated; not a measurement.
{"formula": "LiTaO2", "space_group": "P6_3/mmc", "property": "large polarons", "method": {"name": "r²SCAN, by Fröhlich's model and Feynman's solution of it, from the band masses, the Born charges and the vibrations at Γ", "program": "dft", "known_error": "In our tests on six simple semiconductors and halides, the electrons' coupling lay within 20% of the value that follows from measurements in five (listed by Devreese, arXiv:cond-mat/0004497) and was half of it in CuCl (whose measured phonon we took from memory), and holes, edges of d or f bands and compounds of Pb, Bi or Po weren't tested."}, "notes": ["Spin–orbit coupling is left out. Where the edge is made of the p, d or f levels of Ta, it can change a mass severalfold, and the other values change with the mass.", "Masses are in electron masses, at the polar phonons' energy from each band edge, and α is the Fröhlich coupling. The model leaves out short-range forces, which can trap a carrier whatever its α.", "The remaining notes are on the crystal's structure and ground state.", "The gap in r²SCAN is typically 20 to 30% too narrow, by our tests.", "With spin–orbit coupling a gap in r²SCAN is usually too narrow, so it needn't be nearer the real one than the gap without."], "structure": {"cell": {"a": 2.891, "c": 10.481}, "sites": [["Li", "2a", 0, 0, 0], ["Ta", "2c", "1/3", "2/3", 0.25], ["O", "4f", "1/3", "2/3", 0.6227]], "relaxed_in": "r²SCAN", "starting_structure": "a calculated one from the Alexandria database"}, "values": {"electron_frohlich_coupling": null, "electron_polaron_binding_meV": null, "electron_polaron_mass_m_e": null, "hole_frohlich_coupling": 0.927, "hole_polaron_binding_meV": 63, "hole_polaron_mass_m_e": 0.81, "mean_longitudinal_polar_phonon_meV": 66}, "ground_state": {"method": "r²SCAN", "program": "dft", "energy_above_hull_meV_per_atom": 0, "magnetic_order": "none"}, "notes_on_the_results": {"notes": ["ε∞ is 7.37 and ε₀ is 14.1, and 1/ε∞ − 1/ε₀, as a mean over directions, is 0.0717. The longitudinal polar modes that screen most lie between 65 and 85 meV.", "Electrons, at Γ: the conductivity mass is 3.0, and α uses ⟨√m⟩² = 3.5, over 2 bands. Summed over the polar modes, α is 1.99, and with a mean phonon of 67 meV the length √(ħ/2mω) is 4.0 Å. The polaron is bound by 137 meV, and its mass is 4.6. With the band's anisotropy, the coupling is taken to add to the polaron's mass as α = 2.22 would in a round band. The bands' mixing, which is left out, would make the polaron heavier. By direction and band, the masses run from about 1.1 to 9.7 or more, so one mass stands for them only roughly. So heavy a carrier, with so short a length, may really be a small polaron, which this model doesn't describe. None of these numbers for the electrons counts as a value, since in r²SCAN another valley, or a flat stretch of the band, lies within 0.05 eV of their edge, and the model leaves that out.", "Holes, at Γ: the conductivity mass is 0.69, and α uses ⟨√m⟩² = 0.73. Summed over the polar modes, α is 0.93, and with a mean phonon of 67 meV the length √(ħ/2mω) is 8.8 Å. The polaron is bound by 63.1 meV, and its mass is 0.81."]}, "run_times": {"this_property": ["r²SCAN DFPT Γ-point phonons, permittivity and Born charges with their ground state (8 atoms, 243 k-points, 400-point k-mesh for the field's response in a reduced basis): 28 s on 16 vCPUs (AMD EPYC).", "r²SCAN single point with band energies, 3 runs (8 atoms, 192 k-points): from 3 s (bands at 8 k-points) to 4 s (bands at 42 k-points) on 4 vCPUs (Intel Xeon), summing to 10 s.", "Together these used 8.1 vCPU-minutes."]}}